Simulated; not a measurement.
{"material": "amorphous Ge₀.₅Si₀.₅O₁.₂₂N₀.₅₂ on 4H-SiC", "family": "amorphous insulators on GaN and silicon carbide", "design": {"channel": "4H-SiC", "host": "Si", "guest": "Ge", "share": 0.5, "nitrogen": 0.3}, "what": "one cell of amorphous Ge₀.₅Si₀.₅O₁.₂₂N₀.₅₂", "formula": "Ge21N22O51Si21", "method": "Quenched from the melt with the learned potential PET-MAD, which also gave the vibrations, and relaxed with its cell in r²SCAN (our DFT code). The gap with vibrations is from one snapshot, so its difference from the gap at rest is noisy. A gap is at Γ. It passes over one filled level for every 20 anions, and up to as many empty ones that are spread over fewer than ten atoms. The optical permittivity is from r²SCAN in VASP.", "check_against_measurements": {"summary": "Barriers for holes were compared with 18 photoemission values from three groups, mostly of simple oxides on GaN. A change of insulator within one group's values was 0.63 eV off, against 1.03 eV for predicting no change, but among the metal oxides alone it was hardly better than predicting no change. Barriers for electrons failed the same check (1.6 eV off, no better than no change), and oxynitrides, the interface's own dipole and the other properties are unchecked.", "properties": {"barrier for holes": {"bar": "missed, with an error in a change of 0.63 eV, where 0.5 was allowed and predicting no change gives 1.03", "least_change_taken_as_resolved": "0.65 eV"}}, "failed": {"barrier for electrons": "an error in a change of 1.63 eV, against a bar of 0.50 and 1.60 for predicting no change"}}, "known_limit": "Against 12 measured cases on GaN and SiC, ten of this method's conduction edges were within about 0.8 eV, as often high as low. MgO's was about 3 eV too low, and that of an oxide of Al and Ti 1.5 eV too high. So a change in the barrier for electrons between insulators was no better than predicting none.", "caveats": ["By our own rule, a cell is partly crystallised if its cations' strongest Bragg peak is over half a perfect crystal's. Glassy ones have 0.15 to 0.4 of it, and some lie between.", "The hybrid's gaps of these glasses can miss those of real films by about 2 eV either way. Silica's is 9.9 eV against a measured 8.9 (Afanas'ev and Stesmans, 2000), and MgO's barriers on GaN are 2.3 eV for holes and 0.1 for electrons, against a measured 1.2 and 2.8 (Supardan and colleagues, 2019)."], "quench_ps": 14.7, "partly_crystallised": false, "density_g_cm3": 3.262, "optical_permittivity_zz": 2.834, "gap_ev": {"r2scan": 3.159, "hse06": 4.157, "dielectric_dependent_pbe0": 5.85, "dielectric_dependent_pbe0_with_vibrations": 5.601}, "cations": {"Ge": {"anions_around": 3.952, "median_bond_angstrom": 1.806}, "Si": {"anions_around": 4.0, "median_bond_angstrom": 1.633}}, "largest_force_left_ev_angstrom": 0.065, "structure_from_learned_potential": {"lattice_angstrom": [[11.84, 0.0, 0.0], [0.0, 11.84, 0.0], [0.0, 0.0, 11.84]], "sites_fractional": [["O", 0.5057, 0.1566, 0.6115], ["O", 0.1008, 0.4642, 0.8493], ["O", 0.571, 0.655, 0.9578], ["N", 0.9327, 0.2791, 0.3033], ["Ge", 0.9971, 0.1554, 0.2291], ["O", 0.4597, 0.4431, 0.9602], ["O", 0.2628, 0.8841, 0.7517], ["Ge", 0.6895, 0.106, 0.1768], ["Si", 0.8487, 0.1418, 0.9937], ["Ge", 0.6596, 0.6661, 0.5037], ["N", 0.5217, 0.3806, 0.5705], ["Ge", 0.7901, 0.9722, 0.8095], ["Si", 0.2758, 0.05, 0.4113], ["O", 0.4685, 0.7514, 0.7473], ["Ge", 0.0076, 0.1328, 0.8019], ["O", 0.7644, 0.4726, 0.2763], ["Ge", 0.9884, 0.7874, 0.5076], ["Si", 0.8124, 0.3975, 0.9887], ["Ge", 0.222, 0.2535, 0.2882], ["Ge", 0.1908, 0.6502, 0.0956], ["O", 0.9434, 0.4775, 0.6966], ["N", 0.7484, 0.0744, 0.5461], ["O", 0.8869, 0.4273, 0.1036], ["O", 0.8622, 0.9313, 0.6846], ["Si", 0.4615, 0.0357, 0.5675], ["Si", 0.98, 0.5215, 0.8264], ["O", 0.5736, 0.1793, 0.3742], ["N", 0.0933, 0.2305, 0.8895], ["O", 0.7504, 0.0608, 0.0473], ["N", 0.3414, 0.326, 0.2318], ["O", 0.1082, 0.0487, 0.7351], ["Ge", 0.0957, 0.237, 0.0458], ["O", 0.9925, 0.023, 0.2948], ["Si", 0.2968, 0.8097, 0.2759], ["Si", 0.549, 0.2747, 0.6639], ["O", 0.3252, 0.0439, 0.5385], ["Si", 0.1295, 0.9141, 0.7262], ["Si", 0.0489, 0.7555, 0.918], ["N", 0.7702, 0.0568, 0.3054], ["O", 0.1723, 0.722, 0.9657], ["O", 0.6691, 0.6611, 0.3525], ["N", 0.9009, 0.0543, 0.8865], ["O", 0.5866, 0.7936, 0.1742], ["N", 0.3194, 0.7801, 0.5621], ["Ge", 0.7909, 0.3263, 0.2587], ["O", 0.7427, 0.298, 0.4299], ["O", 0.3838, 0.8853, 0.2052], ["O", 0.6802, 0.8675, 0.8207], ["N", 0.6759, 0.8078, 0.5764], ["N", 0.6969, 0.2559, 0.1715], ["O", 0.7604, 0.7943, 0.0166], ["Si", 0.5081, 0.9051, 0.149], ["Si", 0.5036, 0.0702, 0.3313], ["O", 0.1582, 0.373, 0.0565], ["O", 0.9879, 0.6541, 0.8467], ["Si", 0.3808, 0.6734, 0.4843], ["N", 0.9552, 0.1737, 0.0825], ["O", 0.3585, 0.7155, 0.3545], ["N", 0.3107, 0.5647, 0.115], ["O", 0.369, 0.0878, 0.3193], ["Ge", 0.6464, 0.4089, 0.4833], ["Ge", 0.7135, 0.1455, 0.4176], ["O", 0.3236, 0.5511, 0.5207], ["Ge", 0.886, 0.54, 0.5534], ["O", 0.8599, 0.866, 0.2085], ["O", 0.1855, 0.1484, 0.3995], ["N", 0.9638, 0.413, 0.5], ["O", 0.9821, 0.5043, 0.2925], ["N", 0.9065, 0.6831, 0.5696], ["N", 0.9248, 0.2151, 0.6905], ["O", 0.1972, 0.7637, 0.1986], ["O", 0.6867, 0.4447, 0.9902], ["O", 0.0571, 0.5821, 0.1008], ["Ge", 0.2787, 0.4233, 0.1397], ["Si", 0.3732, 0.8361, 0.6875], ["Ge", 0.4459, 0.509, 0.5992], ["Si", 0.8641, 0.7773, 0.1047], ["N", 0.1432, 0.1744, 0.1822], ["O", 0.7072, 0.0917, 0.7743], ["Ge", 0.7782, 0.1667, 0.6681], ["Si", 0.6443, 0.542, 0.2846], ["O", 0.0578, 0.855, 0.8256], ["Ge", 0.9943, 0.3407, 0.6319], ["O", 0.4139, 0.5047, 0.7443], ["Ge", 0.6147, 0.7776, 0.0259], ["O", 0.2446, 0.9086, 0.3828], ["N", 0.8833, 0.8856, 0.4417], ["O", 0.5761, 0.5519, 0.1668], ["Ge", 0.5682, 0.5221, 0.0231], ["Si", 0.9452, 0.541, 0.1652], ["O", 0.5705, 0.4605, 0.3668], ["Ge", 0.5875, 0.8383, 0.7039], ["O", 0.8112, 0.2669, 0.9462], ["N", 0.0987, 0.8731, 0.5904], ["O", 0.292, 0.3485, 0.8473], ["O", 0.498, 0.3015, 0.7869], ["O", 0.5156, 0.9907, 0.4464], ["O", 0.6878, 0.2831, 0.6581], ["O", 0.8605, 0.6495, 0.1568], ["Si", 0.8754, 0.9536, 0.3129], ["O", 0.1315, 0.3235, 0.6855], ["O", 0.9726, 0.7977, 0.0239], ["O", 0.1403, 0.3596, 0.3602], ["Si", 0.1975, 0.8239, 0.5008], ["Si", 0.1589, 0.3426, 0.8215], ["Ge", 0.7858, 0.9195, 0.5549], ["N", 0.5549, 0.0298, 0.2036], ["N", 0.7315, 0.527, 0.5425], ["O", 0.1133, 0.7428, 0.427], ["Si", 0.009, 0.3883, 0.3629], ["O", 0.8775, 0.4709, 0.8956], ["N", 0.5119, 0.6374, 0.5364], ["N", 0.4754, 0.9393, 0.6685], ["O", 0.5207, 0.8962, 0.0098], ["Si", 0.4173, 0.4024, 0.8359]]}, "structure_after_r2scan": {"lattice_angstrom": [[12.017, -0.175, -0.243], [-0.175, 11.583, -0.212], [-0.243, -0.212, 11.857]], "sites_fractional": [["O", 0.5193, 0.1542, 0.604], ["O", 0.0934, 0.4701, 0.8562], ["O", 0.5862, 0.6464, 0.9508], ["N", 0.9295, 0.2859, 0.3037], ["Ge", 0.9974, 0.1612, 0.2343], ["O", 0.457, 0.4414, 0.9559], ["O", 0.2686, 0.8949, 0.748], ["Ge", 0.6901, 0.1026, 0.1744], ["Si", 0.849, 0.134, 0.9952], ["Ge", 0.6512, 0.6646, 0.5025], ["N", 0.526, 0.38, 0.5733], ["Ge", 0.7909, 0.963, 0.8058], ["Si", 0.2843, 0.0519, 0.4051], ["O", 0.4639, 0.7518, 0.7454], ["Ge", 0.0012, 0.1318, 0.8025], ["O", 0.7651, 0.4769, 0.2802], ["Ge", 0.9881, 0.7917, 0.5055], ["Si", 0.8086, 0.3924, 0.986], ["Ge", 0.2211, 0.2676, 0.301], ["Ge", 0.1894, 0.6484, 0.0897], ["O", 0.9293, 0.4766, 0.703], ["N", 0.7448, 0.0728, 0.5451], ["O", 0.8789, 0.4241, 0.1112], ["O", 0.8629, 0.9284, 0.6828], ["Si", 0.4685, 0.031, 0.5599], ["Si", 0.9731, 0.5233, 0.832], ["O", 0.5792, 0.1792, 0.3712], ["N", 0.086, 0.234, 0.8954], ["O", 0.7516, 0.053, 0.0474], ["N", 0.3388, 0.3475, 0.2567], ["O", 0.1057, 0.0552, 0.7377], ["Ge", 0.0944, 0.2388, 0.0514], ["O", 0.9929, 0.0355, 0.3116], ["Si", 0.3, 0.8039, 0.2722], ["Si", 0.5495, 0.2761, 0.6679], ["O", 0.3345, 0.0429, 0.5324], ["Si", 0.1356, 0.9204, 0.7243], ["Si", 0.0506, 0.7625, 0.9154], ["N", 0.7719, 0.0594, 0.3049], ["O", 0.1698, 0.7198, 0.9622], ["O", 0.6586, 0.6598, 0.3527], ["N", 0.9006, 0.0483, 0.8872], ["O", 0.6021, 0.7902, 0.1655], ["N", 0.3134, 0.7759, 0.5588], ["Ge", 0.801, 0.3354, 0.2361], ["O", 0.7463, 0.2976, 0.4588], ["O", 0.3953, 0.8667, 0.2037], ["O", 0.681, 0.856, 0.8189], ["N", 0.6724, 0.8076, 0.5746], ["N", 0.6936, 0.2555, 0.1678], ["O", 0.7704, 0.7963, 0.0105], ["Si", 0.5135, 0.893, 0.1442], ["Si", 0.5062, 0.067, 0.326], ["O", 0.169, 0.3734, 0.0585], ["O", 0.9776, 0.6599, 0.8475], ["Si", 0.3744, 0.6666, 0.4824], ["N", 0.956, 0.1712, 0.0858], ["O", 0.3506, 0.7072, 0.3533], ["N", 0.3124, 0.5733, 0.1138], ["O", 0.3733, 0.0844, 0.3121], ["Ge", 0.6459, 0.405, 0.4857], ["Ge", 0.7176, 0.149, 0.4187], ["O", 0.3204, 0.5404, 0.5159], ["Ge", 0.8803, 0.5465, 0.5597], ["O", 0.8699, 0.8752, 0.2048], ["O", 0.2009, 0.1552, 0.4035], ["N", 0.9614, 0.4216, 0.5058], ["O", 0.9847, 0.5124, 0.2964], ["N", 0.9146, 0.6908, 0.5795], ["N", 0.9164, 0.2138, 0.6947], ["O", 0.1939, 0.7662, 0.1939], ["O", 0.684, 0.4328, 0.9847], ["O", 0.0578, 0.5742, 0.0985], ["Ge", 0.2837, 0.4318, 0.1501], ["Si", 0.3721, 0.838, 0.6846], ["Ge", 0.4434, 0.5043, 0.5966], ["Si", 0.8747, 0.784, 0.0997], ["N", 0.1402, 0.1849, 0.1912], ["O", 0.7051, 0.0784, 0.7711], ["Ge", 0.7692, 0.1661, 0.6731], ["Si", 0.642, 0.5341, 0.2846], ["O", 0.0687, 0.8576, 0.822], ["Ge", 0.9833, 0.3413, 0.6344], ["O", 0.4084, 0.502, 0.7393], ["Ge", 0.6266, 0.778, 0.0166], ["O", 0.2489, 0.9066, 0.3758], ["N", 0.88, 0.8865, 0.4405], ["O", 0.5761, 0.5392, 0.1635], ["Ge", 0.5723, 0.5159, 0.0184], ["Si", 0.9501, 0.5458, 0.1682], ["O", 0.5737, 0.4473, 0.363], ["Ge", 0.5844, 0.8343, 0.6994], ["O", 0.8122, 0.2586, 0.9451], ["N", 0.1051, 0.8791, 0.5857], ["O", 0.2827, 0.3528, 0.8457], ["O", 0.4819, 0.2959, 0.7809], ["O", 0.5161, 0.9846, 0.4378], ["O", 0.6851, 0.2864, 0.6859], ["O", 0.8709, 0.6553, 0.1525], ["Si", 0.8767, 0.96, 0.3165], ["O", 0.1187, 0.3253, 0.6908], ["O", 0.9813, 0.8078, 0.023], ["O", 0.1349, 0.3649, 0.3767], ["Si", 0.1956, 0.8242, 0.4943], ["Si", 0.1499, 0.3466, 0.8272], ["Ge", 0.784, 0.9183, 0.5519], ["N", 0.5561, 0.0253, 0.1992], ["N", 0.7278, 0.5326, 0.5452], ["O", 0.1034, 0.7457, 0.4183], ["Si", 0.0071, 0.3974, 0.3714], ["O", 0.8781, 0.4724, 0.9068], ["N", 0.5058, 0.6352, 0.5348], ["N", 0.4788, 0.937, 0.6615], ["O", 0.5221, 0.8852, 0.0045], ["Si", 0.4082, 0.4009, 0.8306]]}, "run_times": ["r²SCAN and HSE06 on the channel's crystal in our DFT code (8 atoms): 8 s on 16 vCPUs (Intel Xeon).", "melt, quench and vibrations of the glass with PET-MAD, 6 runs (115 atoms): 1,892 to 2,692 s each on 4 vCPUs (AMD EPYC).", "r²SCAN relaxation of the glass in our DFT code, 4 runs (115 atoms): 152 to 1,312 s each on 16 vCPUs (AMD EPYC, Intel Xeon).", "levels of the glass in our DFT code, once with HSE06 and twice with dielectric-dependent PBE0, 4 runs (115 atoms): 278 to 734 s each on 16 vCPUs (AMD EPYC, Intel Xeon).", "r²SCAN relaxation of the glass in our DFT code, with no result, 2 runs: 545 to 793 s each on 16 vCPUs (AMD EPYC, Intel Xeon).", "melt and quench of the insulator on the channel with PET-MAD, 10 runs (288 atoms): 739 to 2,581 s each on 16 vCPUs (AMD EPYC, Intel Xeon).", "r²SCAN relaxation of the stack in our DFT code, 10 runs (384 atoms): 263 to 826 s each on 16 vCPUs (AMD EPYC, Intel Xeon)."]}